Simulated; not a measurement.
{"formula": "La6AsSe5", "space_group": "C2/m", "property": "plasma frequency and Fermi velocity", "method": {"name": "r²SCAN+rVV10", "program": "The DFT code and BoltzTraP2 26.3.1", "known_error": "In our tests on 28 metals, its plasma frequencies missed the measured ones by 13% in the median and were mostly too high, most of all in the magnets Fe and FeSn, at 1.7 and 2.6 times the measured."}, "notes": ["BoltzTraP2 interpolated the bands from 11263 irreducible k-points. The sums over the Fermi surface are at 300 K, without spin–orbit coupling. The plasma frequency is Drude's, unscreened. All electrons are taken to have one mean free path λ, which isn't calculated. Correlations that make electrons heavier are left out."], "structure": {"cell": {"a": 7.462, "b": 12.934, "c": 7.473, "beta": 109.48}, "sites": [["La", "4i", 0.2466, 0, 0.7533], ["La", "8j", 0.2465, 0.1643, 0.2465], ["As", "2a", 0, 0, 0], ["Se", "2d", 0, 0.5, 0.5], ["Se", "4g", 0, 0.3333, 0], ["Se", "4h", 0, 0.1676, 0.5]], "relaxed_in": "r²SCAN+rVV10", "starting_structure": "a calculated one from the Alexandria database"}, "values": {"plasma_frequency_eV": 4.64, "rms_fermi_velocity_1e5_m_per_s": 6.67, "resistivity_times_mean_free_path_1e-16_ohm_m2": 15.9, "lowest_plasma_frequency_eV": 4.51, "highest_plasma_frequency_eV": 4.76, "resistivity_times_mean_free_path_along_best_axis_1e-16_ohm_m2": 15.3, "resistivity_times_mean_free_path_along_worst_axis_1e-16_ohm_m2": 16.5}, "ground_state": {"method": "r²SCAN+rVV10", "program": "dft", "energy_above_hull_meV_per_atom": 0, "magnetic_order": "none"}, "notes_on_the_results": {"notes": ["The plasma frequency is 4.76 eV at 3° from a, 4.64 along b and 4.51 at 3° from the normal to the ab plane, with a root mean square of 4.64. On their own k-mesh, these sums have 0.52 states per eV and atom at the Fermi level.", "The resistivity times λ is 15.3 × 10⁻¹⁶ Ω m² at 9° from a, 15.8 along b and 16.5 at 9° from the normal to the ab plane, with a harmonic mean of 15.9."]}, "run_times": {"this_property": ["r²SCAN+rVV10 single point with band energies, 20 runs (12 atoms, 135 k-points): from 19 s (bands at 77 k-points) to 1.7 min (bands at 1,408 k-points) on 16 vCPUs (AMD EPYC), summing to 21 min.", "BoltzTraP2, band interpolation and Boltzmann transport, 4 runs (12 atoms): from 6 s (7 bands, 183 irreducible k-points) to 11 s (7 bands, 1,241 irreducible k-points) on 4 vCPUs (Intel Xeon), summing to 30 s.", "BoltzTraP2, band interpolation and Boltzmann transport, 2 runs (12 atoms, 7 bands): 58 s (4,069 irreducible k-points) and 4.9 min (11,263 irreducible k-points) on 32 vCPUs.", "Together these used 8.7 vCPU-hours."]}}